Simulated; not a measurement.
{"molecule": "Sc(NH2)(NEtMe)2", "what": "The cross section and rate for the ionisation of amidobis(ethylmethylamido)scandium by electrons, with its polarisability, in the gas", "formula": "C6H18N3Sc", "ligands": {"NH2": "amido", "NEtMe": "ethylmethylamido"}, "about": "Each species is calculated as one molecule in vacuum, in its lowest form found. Molecules are chosen to fill series, and some have never been made.", "series": ["The ions of M(NH2)(NEtMe)2, in the gas", "The ions of Sc(NEtMe)2X, in the gas", "The ions of Sc(NH2)X2, in the gas"], "method": {"structure": "The lowest form found of the neutral, a singlet, from starts that the learned potential OrbMol-v2 proposed. It was relaxed in ωB97X-D3(BJ), in PySCF.", "cross_section": "The binary-encounter-Bethe (BEB) model of Kim and Rudd (Phys. Rev. A 50, 3954), a formula with no fitted constant, on the binding and kinetic energies of Hartree–Fock orbitals from PySCF 2.15.1. Those are in def2-TZVP. The level with the largest share (70%) of the orbital that ωB97X-D3(BJ)'s ion lacks is moved to ωB97M-V's vertical ionisation energy, as is any that lies above that, and the others keep Hartree–Fock's energies, which are often too deep. The rates depend strongly on those levels, so they're rougher than the peak. It's the total over all the ions that a collision gives, but leaves out excitation followed by autoionisation. Orbitals of like energies are listed together. Atoms beyond Ne have that basis uncontracted, and SBKJC core potentials, after Huo and Kim (Chem. Phys. Lett. 319, 576). Ionisation from those cores is left out.", "on_G₀W₀'s_levels": "The same sum, on ωB97X-D3(BJ)'s orbitals in that basis, with their binding energies from PySCF's G₀W₀ (density-fitted, by analytic continuation), and with no level moved. Each estimates a band of the photoelectron spectrum, without spin–orbit coupling, though beyond about 20 eV a real band often breaks up into satellites. Levels that DFT puts deeper than 40 eV only keep DFT's energies, and are marked so. A level's make-up is Löwdin's, in the free atoms' orbitals.", "dipole_and_polarisability": "ωB97M-V without its VV10 term, in PySCF, with all electrons in x2c-TZVPPall and diffuse functions. The polarisability is the electronic part alone, from the dipole in small static fields."}, "checks_against_measurements": ["On 1 measured peak cross section of a transition metal's compound, BEB on Hartree–Fock's levels is off by 0.30 Å² (2.0%), but that is too few to judge. BEB on G₀W₀'s levels is off by 9.7%.", "The rates, and the cross sections away from the peak, aren't checked.", "On 23 measured first photoelectron bands of transition metals' compounds (mostly closed shells), G₀W₀ is off by a mean of 0.25 eV (2.6%) and at most 0.7 eV, which passes the limit of 5% that was set beforehand. Their deeper levels aren't checked.", "On 16 measured polarisabilities (of hydrides, halides, three metallocenes and OsO4), ωB97M-V is off by a mean of 0.31 Å³ (3.6%), which passes the limit of 6% that was set beforehand, as do its trends. It had no case like this one, so this counts as unchecked."], "vertical_ionisation_energy_eV": {"ωB97M-V": 7.6, "PBE0-D3(BJ)": 7.19, "r²SCAN-D4": 6.93, "B2GP-PLYP-D3(BJ)": 7.6}, "Hartree–Fock_orbitals_[binding_eV,kinetic_eV,electrons]": [[8.8, 39.6, 2, "moved to the ionisation energy"], [8.9, 40.3, 2], [10.0, 37.6, 2], [11.5, 43.5, 2], [11.8, 43.1, 2], [12.9, 34.0, 2], [13.1, 37.6, 2], [13.2, 28.7, 2], [13.4, 40.8, 2], [13.6, 32.5, 2], [14.1, 31.2, 2], [14.5, 28.9, 2], [14.6, 32.0, 2], [15.2, 26.2, 2], [15.7, 29.6, 2], [16.0, 30.4, 2], [16.3, 33.5, 2], [16.6, 29.9, 4], [17.1, 25.1, 4], [21.3, 37.5, 4], [24.0, 37.6, 4], [27.1, 36.9, 4], [28.9, 49.9, 2], [31.5, 45.9, 4], [43.4, 56.5, 6], [71.0, 32.5, 2], [305.6, 436.0, 12], [421.7, 601.9, 6]], "BEB_cross_section_Å²": {"8 eV": 0.0854, "10 eV": 0.699, "12 eV": 1.71, "15 eV": 4.06, "20 eV": 9.76, "30 eV": 18.2, "50 eV": 25.4, "70 eV": 27.0, "100 eV": 26.5, "200 eV": 21.1, "500 eV": 12.4, "1000 eV": 7.56}, "its_peak": {"eV": 76, "Å²": 27.1}, "BEB_rate_coefficient_for_Maxwellian_electrons_m³_per_s": {"kT = 2 eV": {"value": 9.9e-16, "with_the_methods'_highest_and_lowest_ionisation_energies": [9.9e-16, 1.3e-15]}, "kT = 3 eV": {"value": 6.5e-15, "with_the_methods'_highest_and_lowest_ionisation_energies": [6.4e-15, 7.5e-15]}, "kT = 5 eV": {"value": 3.7e-14, "with_the_methods'_highest_and_lowest_ionisation_energies": [3.7e-14, 4e-14]}, "kT = 10 eV": {"value": 1.9e-13, "with_the_methods'_highest_and_lowest_ionisation_energies": [1.9e-13, 1.9e-13]}}, "on_G₀W₀'s_levels": {"G₀W₀_levels_[binding_eV,kinetic_eV,electrons,make-up]": [[7.8, 41.1, 2, "73% N 2p"], [8.0, 42.5, 2, "63% N 2p"], [8.9, 39.5, 2, "86% N 2p"], [10.4, 46.5, 2, "46% N 2p"], [10.6, 46.0, 2, "48% N 2p"], [11.9, 44.6, 2, "64% N 2p"], [12.2, 35.4, 4, "53% C 2p, 31% H 1s"], [12.5, 30.6, 2, "52% C 2p, 42% H 1s"], [12.8, 32.0, 2, "58% C 2p, 32% H 1s"], [13.2, 31.9, 2, "51% C 2p, 36% H 1s"], [13.6, 29.6, 2, "61% C 2p, 33% H 1s"], [13.6, 32.6, 2, "54% C 2p, 25% H 1s"], [14.3, 26.8, 2, "58% C 2p, 33% H 1s"], [14.7, 30.6, 4, "55% C 2p, 24% H 1s"], [15.1, 34.4, 2, "48% N 2p, 27% H 1s"], [15.4, 30.8, 4, "48% C 2p, 24% N 2p"], [15.8, 25.3, 4, "57% C 2p, 26% H 1s"], [19.0, 38.5, 4, "30% H 1s, 29% C 2p"], [21.2, 38.6, 4, "38% C 2s, 32% H 1s"], [23.7, 37.9, 4, "52% C 2s, 26% H 1s"], [24.9, 50.6, 2, "60% N 2s, 30% H 1s"], [26.7, 46.4, 4, "37% N 2s, 31% C 2s"], [37.5, 55.9, 6, "97% Sc 3p"], [60.6, 32.1, 2, "97% Sc 3s", "DFT's"], [279.7, 435.5, 12, "99% C 1s", "DFT's"], [390.7, 601.4, 6, "100% N 1s", "DFT's"]], "BEB_cross_section_Å²": {"8 eV": 0.0318, "10 eV": 0.983, "12 eV": 2.33, "15 eV": 5.57, "20 eV": 12.4, "30 eV": 21.8, "50 eV": 29.4, "70 eV": 30.9, "100 eV": 29.9, "200 eV": 23.7, "500 eV": 13.8, "1000 eV": 8.37}, "its_peak": {"eV": 72, "Å²": 30.9}, "BEB_rate_coefficient_for_Maxwellian_electrons_m³_per_s": {"kT = 2 eV": 1.3e-15, "kT = 3 eV": 8.5e-15, "kT = 5 eV": 4.8e-14, "kT = 10 eV": 2.3e-13}, "agreement": "Its first level, at 7.83 eV, is 3% above ωB97M-V's vertical ionisation energy. Its peak is 14% above that on Hartree–Fock's levels, and its rate at kT = 3 eV is 32% above theirs."}, "in_ωB97M-V": {"dipole_moment_D": 0.11, "mean_polarisability_Å³": 21.3}, "atoms_in_ωB97X-D3(BJ)_Å": "Sc 0.000 0.000 0.000; N 1.142 -1.619 -0.349; H 1.209 -2.455 0.219; H 1.746 -1.760 -1.150; C -2.121 1.714 3.106; C -2.359 0.760 1.931; N -1.212 -0.060 1.582; C -0.963 -1.134 2.529; H -1.291 2.403 2.882; H -3.021 2.315 3.316; H -1.864 1.166 4.026; H -3.232 0.113 2.159; H -2.652 1.353 1.046; H -0.116 -1.758 2.190; H -0.699 -0.772 3.542; H -1.838 -1.806 2.638; C 1.212 0.537 -3.037; C 0.519 1.794 -2.526; N -0.005 1.613 -1.188; C -0.625 2.823 -0.682; H 1.579 0.674 -4.066; H 2.077 0.280 -2.403; H 0.522 -0.325 -3.043; H -0.297 2.074 -3.227; H 1.238 2.640 -2.550; H 0.082 3.677 -0.663; H -1.499 3.139 -1.288; H -0.980 2.681 0.354", "run_times": ["ωB97X-D3(BJ) relaxations of a neutral species, with its vibrations, and its single points in four functionals and with spin–orbit coupling, and its ions at that structure, its Hartree–Fock orbitals and its dipole in small fields, in PySCF (28 atoms): 2,195 s on 16 vCPUs (Intel Xeon).", "ωB97X-D3(BJ) single points of a neutral and its cation, with the neutral's Hartree–Fock orbitals and G0W0 levels, in PySCF (28 atoms): 647 s on 16 vCPUs (AMD EPYC)."]}